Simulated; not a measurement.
{"fragment": "Ru(CH2CHCHCH2)(PhEt)", "formula": "RuC12H16", "covered_by": "O*, 10 in the cell, or 5.9 a nm²", "abbreviations": {"PhEt": "ethylbenzene, C8H10"}, "face": "Ru(10-15)", "about": "Part of a network of reactions for the thermal atomic layer deposition of Ru on itself. The slab was cut from the crystal at rev-vdW-DF2's lattice (a = 2.711, c = 4.276 Å), and is 7.2 Å thick, with its lowest 50% of atoms held. It has narrow (0001) terraces, between steps of both close-packed sorts. In rev-vdW-DF2's tests of this slab with Cl, CO and an adatom, a finer k-mesh than the energies' moved an energy of adsorption by up to 0.01 eV (0.6%), a wider cell (where the site was the same) by 0.01 eV (0.6%), and more held layers by 0.13 eV (7.0%), where the percentages are of those energies' mean size.", "method": "Plane-wave PAW DFT in our DFT code. rev-vdW-DF2 made the structures and vibrations, from starts that learned potentials proposed, and r²SCAN+rVV10, optB88-vdW and RPBE are single points on those structures. optB88-vdW is close kin to rev-vdW-DF2, so their agreement shows little. RPBE has no dispersion, so it binds large fragments too weakly, to the slab and to each other. A star marks what is adsorbed. Energies are electronic, with no zero-point energy unless they say so. PET-MAD ran with D3 dispersion. The slab is Ru100, with its lowest 50 atoms held, in a cell of 1.69 nm² by 25 Å, with a dipole correction. Its k-mesh is 2×2 shifted for structures and 2×2 shifted for energies, which are extrapolated from a Gaussian smearing of 0.2 eV. Each energy had a search for lower electronic states. rev-vdW-DF2's also tested for a magnet, and the other methods have spin only where it found one. In a bond or a structure the slab's atoms are marked (s) and the layer's (l), and z is from the slab's highest atom under the layer alone. Atoms count as bonded within 1.22 times the sum of their covalent radii plus 0.1 Å, and hollows of different stacking aren't told apart. Wavenumbers are with the slab held still, so by the reduced mass the stretch of a bond to one of its atoms is too low, by up to about half where that atom is much the lighter. The layer is held still too, so the stretch of a heavy atom's bond to one of its light atoms can be several times too low. The layer's copies are spectators, and whatever the equation names is added to them. Every structure has that same count, which stay whole on the slab but are arranged anew, and its energy is taken against the layer alone, as its own search arranged it, which needn't be the lowest way. What is added can squeeze the spectators into the rest of a small cell, which can cost more than on a wide face at this coverage. Only a metal atom that is added, bare or in a complex, may bond to spectators, and not if one of its ligands is their like. Any other bond to one counts as another species, and so as another step. Whether such a layer would form, or last at a process's temperature, isn't tested here.", "the_layer_alone_in_rev-vdW-DF2": {"copies_by_their_bonds": {"O to 3 Ru": 8, "O to 2 Ru": 2}}, "known_errors": ["Against 9 binding energies of H, O and small molecules on Ru, Rh and Ir, derived from measurements, the mean absolute error was 0.33 eV (29% of the mean size) in rev-vdW-DF2, 0.49 (43%) in r²SCAN+rVV10, 0.33 (29%) in optB88-vdW and 0.29 (25%) in RPBE. In rev-vdW-DF2, all of them were too strong. RPBE's error is mostly that of NH₃ and two alkanes, which it binds too weakly or not at all. In rev-vdW-DF2, 7 differences between them of over 0.2 eV (0.61 on average) were 25% off, and 100% had the right sign. So rev-vdW-DF2 missed our pass mark (0.2 eV and 25%, with differences under 50% off and 85% right in sign). Trends between faces are barely tested. No measured case had a halogen, a precursor or a large ligand, or was on Mo or a compound.", "In all 26 whole reactions that were checked against tabulated enthalpies (of metal halides, carbonyls and RuO₄), all four methods put the way from the gaseous precursor to the film too far uphill, by a mean 1.6 to 1.9 eV a molecule (47% to 57% of the mean size). Their spread doesn't show this error, and how it's shared among the steps is unknown.", "That check is of clean faces. Among spectators only two values were checked, water's binding among O on Ru and CO's barrier to burning among O on Rh (with 0.44 of a layer, against the measured 0.5), and the mean absolute error was 0.18 eV (20% of the mean size) in rev-vdW-DF2, 0.33 (37%) in r²SCAN+rVV10, 0.18 (21%) in optB88-vdW and 0.27 (30%) in RPBE. These are too few for a pass.", "A lower arrangement may exist. A fragment that is no step's reactant has seldom had such a start.", "Of 161 random states and tops on covered faces, a search twice as long from another seed found one lower by over 0.1 eV for 29 (18%), by 1.12 eV at most, and only a higher one for 25. It found one for 1 of the 2 that had none.", "In 14 random cases with no spin in the narrower cells, VASP's r²SCAN+rVV10 gave the saddles' heights over their two ends within 0.008 eV of this program's on average (1.0% of their mean size), and 0.04 eV at worst."], "search": "The learned potential PET-MAD relaxed 56 starts, and then 32 changes to the lowest. The starts brought the free molecule down onto the layer or into a hole in it, or took its poses from the clean face, so a lower form may lie behind a barrier. Some were set aside, as it broke up (2 starts). Another learned potential relaxed the lowest again. DFT relaxed 4 of the proposed structures.", "reaction": "Ru(CH2CHCHCH2)(PhEt)(g) → Ru(CH2CHCHCH2)(PhEt)*", "its_energy_eV": {"covered": {"rev-vdW-DF2": -2.95, "r²SCAN+rVV10": -3.31, "optB88-vdW": -2.97, "signs": "agree"}, "clean": {"rev-vdW-DF2": -5.05, "r²SCAN+rVV10": -5.55, "optB88-vdW": -4.97, "RPBE": -2.28}}, "entrance": "PET-MAD pressed the molecule through the layer onto the slab and lifted it off in several ways, and DFT relaxed only the highest point of the lowest one or two, with the height of its centre held and springs that keep its bonds from stretching far, which can raise it. A point whose layer then moved by over 0.8 Å is passed over, so the easiest way in may be lower. It lay 2.4 Å from the slab, and at -0.75 eV against the free molecule in rev-vdW-DF2. So no clear barrier over the gas was seen, but the potential may hide one further in.", "in_rev-vdW-DF2": {"bonded": "Ru to 5 Ru; C to 2 Ru (×2); C to 1 Ru (×3)", "bonded_on_the_clean_face": "Ru to 5 Ru; C to 1 Ru (×6)", "bonds_to_the_slab_Å": {"Ru1–Ru(s)": [2.64, 2.65, 2.67, 2.73, 2.76], "C2–Ru(s)": [2.24, 2.52], "C5–Ru(s)": [2.16], "C7–Ru(s)": [2.51], "C22–Ru(s)": [2.19, 2.5], "C24–Ru(s)": [2.19]}, "own_bonds_Å": {"C2–C5": 1.43, "C5–C7": 1.44, "Ru1–C9": 2.22, "C7–C9": 1.49, "C12–C16": 1.54, "Ru1–C19": 2.22, "C16–C19": 1.5, "Ru1–C20": 2.31, "C19–C20": 1.43, "C20–C22": 1.48, "C22–C24": 1.44, "C24–C26": 1.42, "Ru1–C28": 2.29, "C19–C28": 1.43, "C26–C28": 1.42}, "bader_charge_e": -0.21, "bader_charges_e": {"Ru1": 0.3, "C2": -0.2, "C5": -0.11, "C7": -0.12, "C9": -0.15, "C12": 0.03, "C16": 0.07, "C19": -0.06, "C20": -0.1, "C22": -0.15, "C24": -0.1, "C26": -0.05, "C28": -0.09}, "work_function_eV": {"the_layer_alone": 5.87, "with_it": 4.91}, "wavenumbers_cm-1": "43 62 76 83 99 110 131 140 154 169 176 195 210 230 251 281 311 324 337 369 395 409 474 483 532 564 578 619 644 676 729 761 764 773 838 844 858 867 890 914 919 938 950 954 976 998 1007 1033 1054 1064 1095 1139 1141 1167 1221 1229 1267 1289 1300 1337 1352 1358 1366 1383 1405 1421 1429 1444 1446 1450 1462 2713 2812 2908 2925 2940 2946 2953 2994 3015 3023 3029 3046 3053 3074 3085 3090", "to_the_nearest_spectators_Å": ["H17–O(l) 2.34", "H23–O(l) 2.77", "H17–O(l) 2.81"], "structure_Å": "Ru1 0.00 0.00 0.68; C2 3.34 -3.92 1.48; H3 2.38 -4.42 1.30; H4 4.09 -4.59 1.95; C5 3.37 -2.56 1.92; H6 4.26 -2.21 2.45; C7 2.31 -1.60 1.76; H8 2.54 -0.69 2.32; C9 0.87 -1.86 1.52; H10 0.28 -1.97 2.44; H11 0.72 -2.78 0.92; C12 -2.71 0.65 4.40; H13 -3.17 1.59 4.05; H14 -3.49 0.06 4.88; H15 -1.94 0.90 5.15; C16 -2.11 -0.13 3.22; H17 -2.90 -0.37 2.50; H18 -1.70 -1.09 3.56; C19 -1.03 0.67 2.54; C20 -1.29 1.69 1.59; H21 -2.34 1.85 1.30; C22 -0.40 2.87 1.45; H23 -0.94 3.85 1.48; C24 0.93 2.78 2.01; H25 1.52 3.67 2.23; C26 1.31 1.52 2.53; H27 2.36 1.38 2.81; C28 0.36 0.54 2.88; H29 0.66 -0.27 3.54; Ru(s) -0.80 1.24 -1.65; Ru(s) 0.51 -1.16 -1.63; Ru(s) -2.04 -0.98 -0.84; Ru(s) 1.01 2.33 -0.13; Ru(s) 2.49 -0.05 -0.21; Ru(s) 3.78 -2.51 -0.20; Ru(s) 5.03 -4.79 -0.18; Ru(s) -0.06 4.69 -0.22; O(l) -4.05 -2.05 1.35; O(l) -3.00 4.65 -0.17; O(l) -5.33 0.40 1.31"}, "notes_on_the_results": {"doubts": ["Ru(CH2CHCHCH2)(PhEt)* on the clean face has a ring that lies on the slab, and holds its Ru by only one carbon, so it's well on the way to splitting."]}, "run_times": ["a search for a fragment's layers with the learned potential PET-MAD (140 atoms): 4,876 s on 16 vCPUs (AMD EPYC).", "anneals by molecular dynamics, and relaxations with a learned potential, and not DFT (110 atoms): 48 s on one shared H100.", "relaxations with a learned potential, and not DFT, 2 runs (110 to 139 atoms): 1 to 3 s each on one shared H100.", "rev-vdW-DF2 relaxation of a slab in our DFT code, 9 runs (110 to 139 atoms): 116 to 1,159 s each on 16 vCPUs (AMD EPYC, Intel Xeon).", "rev-vdW-DF2 single point on a slab in our DFT code, with a search for lower electronic states, 7 runs (110 to 139 atoms): 52 to 1,558 s each on 16 vCPUs (AMD EPYC, Intel Xeon).", "a search for a fragment's poses with the learned potential PET-MAD (129 atoms): 3,362 s on 16 vCPUs (Intel Xeon).", "a search for a fragment's poses among spectators with the learned potential PET-MAD (139 atoms): 1,771 s on 16 vCPUs (Intel Xeon).", "r²SCAN+rVV10 single point on a slab in our DFT code, with a search for lower electronic states, 3 runs (110 to 139 atoms): 335 to 451 s each on 16 vCPUs (AMD EPYC).", "optB88-vdW single point on a slab in our DFT code, with a search for lower electronic states, 4 runs (110 to 139 atoms): 81 to 3,236 s each on 16 vCPUs (AMD EPYC, Intel Xeon).", "RPBE single point on a slab in our DFT code, with a search for lower electronic states, 4 runs (110 to 139 atoms): 61 to 681 s each on 16 vCPUs (AMD EPYC).", "rev-vdW-DF2 force constants of an adsorbate by finite differences in our DFT code, 5 runs (139 atoms): 1,611 to 3,964 s each on 16 vCPUs (AMD EPYC, Intel Xeon).", "rev-vdW-DF2 relaxation with a molecule's height held in our DFT code, with the learned potential PET-MAD choosing the steps, 2 runs (139 atoms): 2,793 to 3,309 s each on 16 vCPUs (Intel Xeon).", "a single point in our DFT code, with no result as it passed its time limit: 10,804 s on 16 vCPUs (AMD EPYC).", "r²SCAN+rVV10 single point on a slab in our DFT code, with a search for lower electronic states (139 atoms): 7,153 s on 32 vCPUs (AMD EPYC)."]}